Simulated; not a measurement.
{"material": "amorphous SiO₂/largely crystalline HfO₂ with an oxide layer of 75% Ce and 25% Eu", "family": "dipole layers between amorphous silica and largely crystalline hafnia", "design": {"dopant": "Eu", "codopant": "Ce", "share": 75}, "added_cations_1e14_per_cm2": {"Ce": 5.44, "Eu": 1.81}, "method": "Learned potentials made this structure. NEP89 quenched the two films, and PET-MAD relaxed them, and then, with every mass set to 25 u, melted the middle of the stack at 5000 K, held it at 3200 K for 4.5 ps, cooled it to 1400 K in 9 ps and then to 100 K, and relaxed it. r²SCAN in VASP at 420 eV (PAW, Γ point, dipole correction) then relaxed it for up to 12 steps, towards 0.12 eV/Å. Atoms tagged 0 stayed where the potentials put them, and those tagged 2 moved as one body. A threshold shift is the vacuum step of a blank, which is the same stack with a layer of HfO₂, less this stack's. The learned potential is poor for open 4f shells, so it melted Y in place of Eu, and only the DFT relaxation tells the two apart. There Eu is trivalent, with its 4f electrons held in the core, so their levels are left out of the gap. Our DFT code has no PAW file of Eu, Gd or Yb with 4f in the core, so VASP calculated these cells. The undoped ones are our DFT code's.", "check_against_measurements": "This method missed its check: for six elements, differences between mean shifts were 0.32 V off, where 0.25 was allowed and predicting no change gives 0.44. That supports a large change's direction, and not its size. The other quantities are unchecked. No measured shift was compared for Ce. No measured shift was compared for Eu.", "limits": "There is no silicon channel, gate metal or fixed charge, and the layer was put at the interface by hand. The potentials have no explicit long-range electrostatics. PET-MAD's energies favour large dipoles more than r²SCAN's do, so it probably exaggerates differences between layers. The slab's free faces can set its gap. The melt's height is fixed by an assumed volume for each oxide, which the added thickness mostly repeats.", "note": "This is one small glass. Its step scatters from glass to glass by 0.6 to 1.2 V, depending on the layer, so only the mean of many is a prediction. A state's shares are of its weight inside VASP's PAW spheres, and another division would give other shares.", "zero_of_the_shifts": "The blank only adds HfO₂ to HfO₂, which should shift nothing, yet its vacuum step lies 0.26 ± 0.05 V from that of the stack with no layer, for an unknown cause. So the zero of these shifts is unsure by about that much, and those from the blank were mostly more negative than the measured ones.", "threshold_shift_of_all_cells_V": {"mean": -0.483, "standard_error": 0.062, "cells": 123, "mean_from_the_stack_with_no_layer": -0.203}, "r2SCAN": {"vacuum_step_hafnia_less_silica_eV": -0.973, "slab_gap_eV": 1.478, "highest_filled_state_shares": {"Si": 0.0, "O": 0.95, "Hf": 0.05, "Ce": 0.0, "Eu": 0.0}, "lowest_empty_state_shares": {"Si": 0.0, "O": 0.01, "Hf": 0.0, "Ce": 0.98, "Eu": 0.0}, "threshold_shift_V": -0.632, "largest_force_left_eV_per_angstrom": 0.151, "dopants": {"Ce": {"effective_coordination_number": 4.94, "oxygen_bond_angstrom": 2.23, "share_of_its_oxygens_on_Si": 0.29, "share_of_its_oxygens_on_Hf": 0.5}, "Eu": {"effective_coordination_number": 5.61, "oxygen_bond_angstrom": 2.309, "share_of_its_oxygens_on_Si": 0.55, "share_of_its_oxygens_on_Hf": 0.18}}, "Si_O_Si_bridges": 42, "oxygens_on_one_Si": 12, "O_O_bonds": 0}, "structure_from_the_learned_potentials": {"cell_angstrom": [10.5, 10.5, 30.0], "elements": "Si Si O O Si O O Si O Si Si Si O O O O Si Si O O O O Si O O O O O Si O Si O O O O O Si O Si O Si O O O O O O O O O Si O Si Si Si Si O Si O O O O O Si Si O O O O O O Si O Hf O Hf O O O O O O O O O Hf O Hf Hf O O O O O O Hf Hf O Hf Hf O O O O O O Hf Hf O Hf Hf Hf O O Hf O Hf O O Hf O Hf O O Hf Hf O Hf O O O O O O Hf O O O O Hf O Hf O O Ce O O O O O O O O O Ce Eu O Eu O Ce Ce Ce O Ce O O O", "tags": "01100001000110100010110101011010010101101011100000010111000111101101010122212111112121121221121211112112222111212221222222221211222111221122111111111111111111111111111", "positions_angstrom": [[4.136, 7.156, 6.576], [4.723, 10.371, 12.835], [7.356, 1.713, 10.501], [8.192, 3.64, 8.894], [0.783, 10.255, 6.228], [3.46, 0.611, 9.26], [5.888, 6.121, 8.794], [4.165, 7.366, 12.342], [10.328, 5.417, 8.173], [1.398, 2.364, 6.721], [1.23, 7.497, 6.147], [0.815, 0.359, 20.024], [7.817, 9.349, 10.682], [1.045, 3.868, 6.297], [3.04, 4.973, 11.07], [9.166, 0.664, 9.093], [3.33, 0.616, 7.652], [4.938, 7.411, 9.191], [1.138, 9.446, 19.301], [4.761, 0.127, 7.113], [2.026, 0.747, 16.23], [7.282, 5.442, 13.195], [5.347, 4.935, 7.772], [9.685, 1.449, 16.481], [4.253, 4.158, 8.682], [4.543, 8.789, 12.955], [7.31, 9.97, 7.329], [1.198, 6.429, 10.159], [8.594, 7.923, 10.852], [4.71, 5.647, 6.457], [8.372, 2.961, 10.336], [0.608, 2.029, 8.102], [0.932, 1.259, 5.592], [1.312, 0.995, 10.462], [3.703, 7.352, 8.135], [5.641, 4.553, 11.027], [5.804, 9.42, 7.397], [3.668, 2.617, 10.773], [7.006, 5.284, 11.602], [8.168, 1.87, 6.947], [0.063, 1.497, 9.538], [9.794, 10.191, 6.824], [6.01, 0.225, 11.971], [3.384, 0.406, 12.034], [2.516, 7.247, 12.242], [0.265, 6.257, 5.704], [1.03, 7.616, 7.776], [5.348, 8.243, 6.329], [2.071, 10.156, 7.246], [5.714, 8.797, 8.901], [7.937, 3.423, 7.321], [9.945, 2.63, 10.499], [8.584, 0.428, 7.571], [6.122, 0.386, 15.562], [4.194, 4.087, 10.359], [1.822, 5.913, 11.537], [6.418, 3.913, 7.144], [10.377, 4.962, 6.61], [2.784, 7.264, 5.719], [4.58, 7.329, 10.754], [9.588, 7.954, 12.13], [8.194, 4.142, 11.434], [8.644, 0.603, 12.447], [0.256, 6.779, 8.941], [2.941, 1.172, 10.668], [7.466, 6.704, 10.956], [2.973, 2.084, 7.023], [9.465, 7.599, 9.493], [0.846, 8.879, 5.377], [0.732, 5.506, 12.641], [8.918, 4.305, 6.366], [7.514, 0.307, 11.378], [3.434, 0.33, 24.559], [10.053, 7.328, 23.096], [5.92, 2.078, 22.796], [8.34, 5.469, 20.46], [5.917, 5.577, 22.803], [4.402, 7.386, 20.87], [9.322, 2.511, 18.995], [2.267, 4.102, 15.778], [4.301, 2.162, 18.982], [4.315, 7.412, 17.141], [0.668, 9.076, 22.803], [5.294, 0.188, 16.931], [0.666, 5.578, 22.809], [0.463, 7.308, 19.119], [7.024, 7.066, 16.742], [2.14, 2.079, 24.188], [5.573, 0.3, 19.027], [8.682, 3.827, 24.564], [8.643, 2.083, 22.6], [7.288, 0.21, 20.423], [9.877, 0.406, 20.797], [3.396, 2.085, 22.604], [4.576, 0.326, 20.922], [10.053, 3.828, 23.093], [3.089, 2.083, 20.554], [2.029, 0.319, 21.134], [0.996, 2.49, 15.941], [8.226, 2.003, 20.511], [5.918, 9.077, 22.8], [9.733, 6.715, 14.899], [9.773, 3.866, 21.015], [3.394, 9.076, 22.607], [3.431, 3.827, 24.562], [8.64, 5.577, 22.607], [2.139, 5.576, 24.192], [3.086, 9.03, 20.547], [10.323, 2.771, 14.336], [8.145, 8.809, 20.289], [2.139, 9.076, 24.191], [0.446, 3.825, 19.297], [8.682, 0.33, 24.554], [8.68, 7.328, 24.566], [7.388, 9.076, 24.188], [10.038, 9.39, 14.986], [10.056, 0.328, 23.087], [6.241, 3.826, 24.613], [3.391, 5.577, 22.606], [7.39, 2.079, 24.184], [3.431, 7.327, 24.561], [4.806, 0.328, 23.089], [6.243, 0.33, 24.614], [0.991, 3.826, 24.62], [3.147, 5.635, 20.487], [7.388, 5.576, 24.191], [7.109, 7.088, 20.365], [5.668, 3.736, 19.338], [0.993, 0.329, 24.614], [0.99, 7.33, 24.623], [6.24, 7.328, 24.616], [9.214, 8.45, 18.58], [0.164, 3.72, 17.267], [2.03, 3.827, 20.661], [4.802, 3.827, 23.088], [8.642, 9.074, 22.605], [4.506, 3.837, 20.997], [9.656, 7.375, 20.935], [0.668, 2.08, 22.8], [4.803, 7.326, 23.09], [7.022, 5.15, 18.678], [5.917, 6.998, 18.46], [7.154, 3.731, 20.782], [6.81, 2.088, 18.736], [8.371, 3.003, 17.042], [7.054, 1.728, 15.469], [4.749, 6.272, 13.346], [2.314, 8.271, 14.936], [7.31, 9.743, 15.353], [3.807, 9.634, 18.796], [8.026, 4.451, 15.551], [9.756, 5.58, 19.041], [6.505, 8.942, 18.835], [1.353, 7.6, 17.338], [8.779, 8.26, 16.334], [8.94, 0.769, 14.507], [4.924, 4.76, 16.295], [9.428, 4.727, 13.768], [1.918, 7.323, 20.562], [6.108, 5.717, 15.065], [0.6, 7.906, 13.727], [2.881, 5.744, 16.818], [1.787, 5.479, 18.841], [2.864, 9.414, 16.7], [4.452, 5.434, 18.927], [1.304, 1.756, 19.304], [4.953, 0.371, 14.371]]}, "structure_after_r2SCAN": {"cell_angstrom": [10.5, 10.5, 30.0], "elements": "Si Si O O Si O O Si O Si Si Si O O O O Si Si O O O O Si O O O O O Si O Si O O O O O Si O Si O Si O O O O O O O O O Si O Si Si Si Si O Si O O O O O Si Si O O O O O O Si O Hf O Hf O O O O O O O O O Hf O Hf Hf O O O O O O Hf Hf O Hf Hf O O O O O O Hf Hf O Hf Hf Hf O O Hf O Hf O O Hf O Hf O O Hf Hf O Hf O O O O O O Hf O O O O Hf O Hf O O Ce O O O O O O O O O Ce Eu O Eu O Ce Ce Ce O Ce O O O", "tags": "01100001000110100010110101011010010101101011100000010111000111101101010122212111112121121221121211112112222111212221222222221211222111221122111111111111111111111111111", "positions_angstrom": [[4.136, 7.156, 6.576], [4.67, 10.358, 12.809], [7.31, 1.708, 10.494], [8.192, 3.64, 8.894], [0.783, 10.255, 6.228], [3.46, 0.611, 9.26], [5.888, 6.121, 8.794], [4.033, 7.387, 12.302], [10.328, 5.417, 8.173], [1.398, 2.364, 6.721], [1.23, 7.497, 6.147], [0.144, 0.573, 19.934], [7.758, 9.341, 10.602], [1.045, 3.868, 6.297], [2.965, 4.998, 11.066], [9.166, 0.664, 9.093], [3.33, 0.616, 7.652], [4.938, 7.411, 9.191], [0.459, 9.646, 19.211], [4.761, 0.127, 7.113], [1.569, 0.836, 16.128], [7.098, 5.565, 13.112], [5.347, 4.935, 7.772], [9.288, 1.515, 16.543], [4.253, 4.158, 8.682], [4.469, 8.773, 12.964], [7.31, 9.97, 7.329], [1.117, 6.42, 10.196], [8.514, 7.906, 10.748], [4.71, 5.647, 6.457], [8.33, 2.961, 10.339], [0.608, 2.029, 8.102], [0.932, 1.259, 5.592], [1.282, 0.996, 10.453], [3.703, 7.352, 8.135], [5.556, 4.559, 11.001], [5.804, 9.42, 7.397], [3.586, 2.639, 10.764], [6.907, 5.317, 11.532], [8.168, 1.87, 6.947], [0.039, 1.514, 9.537], [9.794, 10.191, 6.824], [6.036, 0.175, 12.044], [3.372, 0.389, 11.972], [2.389, 7.319, 12.211], [0.265, 6.257, 5.704], [1.03, 7.616, 7.776], [5.348, 8.243, 6.329], [2.071, 10.156, 7.246], [5.714, 8.797, 8.901], [7.937, 3.423, 7.321], [9.91, 2.646, 10.502], [8.584, 0.428, 7.571], [5.798, 0.424, 15.589], [4.112, 4.106, 10.349], [1.744, 5.925, 11.572], [6.418, 3.913, 7.144], [10.377, 4.962, 6.61], [2.784, 7.264, 5.719], [4.524, 7.347, 10.741], [9.444, 7.884, 12.07], [8.093, 4.148, 11.435], [8.694, 0.559, 12.351], [0.256, 6.779, 8.941], [2.903, 1.181, 10.643], [7.393, 6.694, 10.826], [2.973, 2.084, 7.023], [9.438, 7.61, 9.43], [0.846, 8.879, 5.377], [0.659, 5.514, 12.68], [8.918, 4.305, 6.366], [7.501, 0.283, 11.343], [2.686, 0.523, 24.467], [9.306, 7.52, 23.004], [5.172, 2.271, 22.704], [7.654, 5.595, 20.378], [5.169, 5.77, 22.711], [3.68, 7.596, 20.836], [8.699, 2.724, 18.961], [1.824, 4.145, 15.828], [3.68, 2.342, 18.905], [3.5, 7.713, 17.399], [-0.08, 9.269, 22.712], [4.904, 0.313, 16.914], [-0.082, 5.771, 22.717], [-0.263, 7.495, 19.166], [6.507, 7.237, 16.654], [1.393, 2.272, 24.096], [4.941, 0.478, 18.966], [7.934, 4.02, 24.472], [7.895, 2.276, 22.508], [6.612, 0.371, 20.335], [9.209, 0.651, 20.711], [2.648, 2.278, 22.512], [3.881, 0.52, 20.859], [9.305, 4.021, 23.001], [2.43, 2.268, 20.457], [1.341, 0.521, 21.052], [0.523, 2.574, 16.028], [7.555, 2.166, 20.437], [5.17, 9.27, 22.708], [9.424, 6.737, 14.839], [9.099, 4.069, 20.931], [2.646, 9.269, 22.515], [2.684, 4.02, 24.47], [7.892, 5.77, 22.516], [1.392, 5.769, 24.1], [2.409, 9.237, 20.494], [9.998, 2.781, 14.361], [7.351, 8.935, 20.241], [1.391, 9.269, 24.099], [-0.195, 4.061, 19.224], [7.934, 0.523, 24.462], [7.933, 7.52, 24.474], [6.641, 9.269, 24.096], [9.799, 9.393, 14.975], [9.309, 0.521, 22.995], [5.493, 4.019, 24.522], [2.643, 5.77, 22.514], [6.642, 2.272, 24.092], [2.683, 7.52, 24.469], [4.058, 0.521, 22.998], [5.495, 0.522, 24.522], [0.243, 4.019, 24.528], [2.494, 5.853, 20.398], [6.64, 5.769, 24.099], [6.387, 7.159, 20.224], [5.022, 3.903, 19.283], [0.246, 0.522, 24.522], [0.243, 7.523, 24.532], [5.492, 7.521, 24.524], [8.472, 8.641, 18.573], [-0.413, 3.914, 17.201], [1.378, 4.028, 20.521], [4.055, 4.02, 22.996], [7.895, 9.267, 22.514], [3.813, 4.005, 20.914], [8.906, 7.548, 20.864], [-0.079, 2.272, 22.708], [4.055, 7.518, 22.998], [6.421, 5.224, 18.555], [5.315, 7.099, 18.307], [6.479, 3.891, 20.723], [6.197, 2.251, 18.699], [7.831, 3.059, 17.019], [6.698, 1.794, 15.456], [4.536, 6.232, 13.272], [1.918, 7.838, 15.143], [7.008, 9.799, 15.407], [3.081, 9.97, 18.739], [7.612, 4.52, 15.454], [9.096, 5.77, 18.976], [5.721, 9.049, 18.872], [0.248, 7.858, 17.243], [8.527, 8.239, 16.352], [8.646, 0.776, 14.493], [4.418, 5.292, 16.333], [9.206, 4.761, 13.706], [1.231, 7.547, 20.517], [5.852, 5.773, 14.987], [0.361, 7.913, 13.703], [2.277, 5.947, 16.696], [1.146, 5.77, 18.757], [2.077, 9.474, 16.845], [3.853, 5.607, 18.905], [0.668, 1.95, 19.184], [4.744, 0.416, 14.318]]}, "run_times": ["melt and quench of 2 cells with the learned potential PET-MAD, 64 runs (167 atoms): 2,068 to 5,262 s each on 4 vCPUs (AMD EPYC, Intel Xeon).", "r²SCAN relaxation in VASP, 128 runs (167 atoms): 1,281 to 13,931 s each on 16 vCPUs (AMD EPYC, Intel Xeon).", "HSE06 single point in VASP, 4 runs (167 atoms): 1,666 to 3,541 s each on 16 vCPUs (AMD EPYC, Intel Xeon)."]}